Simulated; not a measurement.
{"formula": "YCuGa3", "space_group": "I-4m2", "property": "relaxed structure and formation energy", "method": {"name": "r²SCAN", "program": "dft", "known_error": "On alloys and other crystals with few anions or none in our tests, it missed measured formation enthalpies by 0.05 eV per atom and volumes by 1.5% on average. Its competing phases and elements may have used any of our builds. Put on one zero, their energies agreed within 0.13 meV per atom in nine of ten, but about one magnetic run in fifty ended in another state."}, "notes": ["A learned potential took the relaxation's first steps, and DFT finished it. No distortion of lower symmetry was looked for, except any that an order of spins or orbitals brings, so the crystal may be unstable against one.", "The hull is built from a list of measured and predicted phases of these elements, in the same method. Most of those were relaxed by a learned potential and then loosely by DFT, which in a few left the potential's cell as it was.", "In our tests the cohesive energies of 22 transition metals missed by 0.4 eV per atom on average, and a compound carries its elements' errors in proportion.", "The states at the Fermi level are averaged over about 0.1 eV.", "A label such as Ga1 counts that element's sites, in the structure's order.", "The formation energy is relative to hcp Y (ferromagnetic in r²SCAN, unlike the real metal; the moments lower that metal by about 40 meV per Y atom), fcc Cu and α-Ga.", "The relaxed crystal is itself among the listed phases, one from the Materials Project."], "structure": {"cell": {"a": 4.056, "c": 10.64}, "sites": [["Y", "2a", 0, 0, 0], ["Cu", "2c", 0, 0.5, 0.25], ["Ga", "2d", 0, 0.5, 0.75], ["Ga", "4e", 0, 0, 0.386]], "relaxed_in": "r²SCAN", "before_relaxation": {"source": "a calculated one from the Materials Project", "space_group": "I-4m2", "cell": {"a": 4.05, "c": 10.66}, "sites": [["Y", "2a", 0, 0, 0], ["Cu", "2c", 0, 0.5, 0.25], ["Ga", "2d", 0, 0.5, 0.75], ["Ga", "4e", 0, 0, 0.3864]]}}, "values": {"formation_energy_eV_per_atom": -0.531, "energy_above_hull_meV_per_atom": 11, "cohesive_energy_eV_per_atom": 3.84, "band_gap_eV": 0.0, "states_at_fermi_level_per_eV_per_atom": 0.19, "unenhanced_sommerfeld_coefficient_mJ_per_K2_per_mol_of_atoms": 0.46, "density_g_per_cm3": 6.86, "volume_Å3_per_atom": 17.51, "magnetic_order": "none", "dimensions_of_bonding": 3, "is_polar": false, "nearest_neighbours_Å": {"Ga–Ga": 2.43, "Cu–Ga": 2.49, "Y–Ga": 3.11}, "neighbours": {"Y": "12 Ga (8 at 3.11 and 4 at 3.35 Å) and 4 Cu at 3.35 Å", "Cu": "8 Ga (4 at 2.49 and 4 at 2.87 Å) and 4 Y at 3.35 Å [distorted cuboctahedron]", "Ga1": "4 Ga at 2.49 Å, 4 Cu at 2.87 Å and 4 Y at 3.35 Å [distorted cuboctahedron]", "Ga2": "3 Ga (1 at 2.43 and 2 at 2.49 Å), 2 Cu at 2.49 Å and 4 Y at 3.11 Å"}, "lowest_mixture_of_other_formulas": [{"formula": "Y2Ga5", "space_group": "C2/m", "share_of_atoms": 0.467, "formation_energy_eV_per_atom": -0.669, "structure_is_by_analogy": true}, {"formula": "YCu6Ga6", "space_group": "Immm", "share_of_atoms": 0.433, "formation_energy_eV_per_atom": -0.304, "structure_is_by_analogy": true}, {"formula": "YGa2", "space_group": "P6/mmm", "share_of_atoms": 0.1, "formation_energy_eV_per_atom": -0.773, "structure_is_from": "the Materials Project"}], "energy_above_that_mixture_meV_per_atom": -9}, "notes_on_the_results": {"notes": ["The crystal lies 11 meV per atom above another structure of this formula, one built by analogy with a form of SmCuGa₃, in space group I4mm. That structure has a formation energy of −0.542 eV per atom and 17.6 Å³ per atom, and is listed with 5 atoms in its primitive cell. On its own mesh of k-points, that structure's gap is zero in r²SCAN.", "No lower state came from starting with parallel spins."]}, "run_times": {"relaxation_and_ground_state": ["The learned potential PET-MAD, first guess at the structure, which DFT may not use (5 atoms): 10 s on 4 vCPUs (Intel Xeon).", "r²SCAN single point, 5 runs (5 atoms): from 6 s (400 k-points, light settings) to 13 s (128 k-points, spin-polarised) on 4 vCPUs, summing to 45 s.", "r²SCAN relaxation (5 atoms, 512 k-points, 5 steps): 9 s on 4 vCPUs (AMD EPYC 9R45).", "r²SCAN single point with band energies (5 atoms, 512 k-points, bands at 210 k-points): 15 s on 4 vCPUs (Intel Xeon Platinum 8488C).", "Together these used 5.3 vCPU-minutes."]}}